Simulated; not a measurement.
{"formula": "C13H10Cl2O3", "space_group": "P-1", "property": "orbital make-up of the electronic states", "method": {"name": "r²SCAN+rVV10, with Löwdin's projections of the states", "program": "our DFT code", "known_error": "In our tests on 61 crystals, our DFT code and VASP agreed within 0.05 eV on a centre and 1 point on a share nine times in ten, but another choice of orbitals often changes a share by 10 to 60% of itself, and typically moves a centre by 0.1 eV, or by 0.3 for an early metal's d and 0.7 for a metal's p."}, "notes": ["Our DFT code projects the states on free atoms' orbitals, made orthogonal by Löwdin's method, and our own script averages over energy, so counts and shares are approximate.", "A shell's centre is the mean energy of the middle 80% of its filled states, over all its element's atoms, and its marks are the means around their 10% and 90% points. Its count includes its share of the bonds, so a formally empty shell has one too.", "What a shell has below the lowest energy that is counted, as in the 2s bands of N, O and F, is left out, so its count can be short.", "Energies are from the valence-band top, and states are counted down to −12 eV. A shell may have gaps between its marks, so its centre is a mean and needn't be a level. Weight in a distant band can pull a mark far out, and the centre too.", "The shares of the highest filled and the lowest empty state are means over any states that are degenerate with them. Those within 0.3 eV can differ, since a flatter band nearby can outweigh that state.", "The rest of the states lies in shells that aren't named, such as most elements' outer s, or in no orbital, as between the atoms.", "The remaining notes are on the crystal's structure and ground state.", "In a crystal of molecules, the gap in r²SCAN+rVV10 was typically 35 to 45% narrower than by G₀W₀ in our tests."], "values": {"filled_shells": {"C 2p": {"electrons_per_atom": 2.7, "centre_eV": -4.82, "lower_mark_eV": -9.3, "upper_mark_eV": -0.7}, "H 1s": {"electrons_per_atom": 0.7, "centre_eV": -5.82, "lower_mark_eV": -9.7, "upper_mark_eV": -3.1}, "O 2p": {"electrons_per_atom": 4.5, "centre_eV": -3.95, "lower_mark_eV": -8.2, "upper_mark_eV": -0.7}, "Cl 3p": {"electrons_per_atom": 5.1, "centre_eV": -3.07, "lower_mark_eV": -6.3, "upper_mark_eV": -1.2}}, "shares_within_0.3_eV_of_the_valence_band_top_percent": {"C 2p": 72, "O 2p": 13, "Cl 3p": 13, "H 1s": 1, "the rest": 1}, "shares_within_0.3_eV_of_the_conduction_band_bottom_percent": {"C 2p": 70, "O 2p": 24, "H 1s": 2, "the rest": 4}, "shares_of_the_highest_filled_state_percent": {"C 2p": 80, "O 2p": 11, "Cl 3p": 7, "H 1s": 1, "the rest": 1}, "shares_of_the_lowest_empty_state_percent": {"C 2p": 69, "O 2p": 24, "H 1s": 2, "the rest": 4}}, "structure": {"cell": {"a": 7.818, "b": 8.374, "c": 9.667, "alpha": 82.06, "beta": 71.33, "gamma": 78.66}, "sites": [["C", "2i", 0.032, 0.225, 0.3858], ["C", "2i", 0.1155, 0.304, 0.0501], ["C", "2i", 0.1133, 0.6615, 0.5075], ["C", "2i", 0.187, 0.312, 0.2921], ["C", "2i", 0.2073, 0.3422, 0.1383], ["C", "2i", 0.1979, 0.3694, 0.9072], ["C", "2i", 0.2517, 0.8436, 0.2822], ["C", "2i", 0.2616, 0.7558, 0.4135], ["C", "2i", 0.3352, 0.4427, 0.9161], ["C", "2i", 0.3791, 0.9422, 0.202], ["C", "2i", 0.4098, 0.7659, 0.4609], ["C", "2i", 0.4605, 0.1366, 0.6163], ["C", "2i", 0.4796, 0.047, 0.744], ["H", "2i", 0.0019, 0.2375, 0.0849], ["H", "2i", 0.0332, 0.8234, 0.6802], ["H", "2i", 0.0483, 0.6199, 0.4373], ["H", "2i", 0.0894, 0.1225, 0.4496], ["H", "2i", 0.1602, 0.3688, 0.8095], ["H", "2i", 0.2416, 0.4429, 0.5222], ["H", "2i", 0.3477, 0.129, 0.5768], ["H", "2i", 0.3654, 0.0105, 0.1018], ["H", "2i", 0.4353, 0.5076, 0.8365], ["H", "2i", 0.4217, 0.6966, 0.5617], ["O", "2i", 0.1823, 0.5267, 0.591], ["O", "2i", 0.2912, 0.3561, 0.3469], ["O", "2i", 0.343, 0.4272, 0.0546], ["Cl", "2i", 0.0694, 0.8395, 0.2169], ["Cl", "2i", 0.3255, 0.9177, 0.8405]], "relaxed_in": "r²SCAN+rVV10", "starting_structure": "a measured one from the Crystallography Open Database"}, "ground_state": {"method": "r²SCAN+rVV10", "program": "our DFT code", "energy_above_hull_meV_per_atom": 273, "magnetic_order": "none"}, "notes_on_the_results": {"notes": ["The remaining notes are on the crystal's structure and ground state.", "Its volume ends 8% smaller than in the measured structure from which it began. The calculation leaves out thermal and zero-point expansion."]}, "run_times": {"this_property": ["Our DFT code, r²SCAN+rVV10 single point with density of states (56 atoms, 36 k-points, 336-point k-mesh for the density of states): 5.9 min on 16 vCPUs (Intel Xeon)."]}}